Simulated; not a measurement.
{"formula": "Hg2Ge2AsP3", "space_group": "C2", "property": "point defect", "of": {"defect": "P on As's site"}, "method": {"name": "HSE06 supercell at one k-point, with the atoms held where r²SCAN left them after a search in PBEsol, and corrected for its size", "program": "VASP 6.6.1, with our DFT code for the band gap and the permittivities, and pydefect 0.10.1 for the correction", "known_error": "This sort of defect wasn't checked systematically, but donors' levels deeper than 0.1 eV were 0.3 eV from measured ones on average, and anion vacancies' 0.5 eV; those tests had no host whose gap r²SCAN closes."}, "notes": ["Charges from +2 to −2 were calculated, in a supercell of 48 atoms whose images lie 10.7 Å apart. There, at one mean-value k-point, away from Γ, VASP relaxed 18 defect structures with PBEsol, and then, with r²SCAN, the best at each charge that the defect held. A relaxation stops, often at its first step in the second functional, once it is predicted to gain under 4 meV more in the first or 8 meV in the second, and that gain is counted. One that runs out of steps may have up to 50 meV left. The size correction (after Kumagai and Oba) uses a static permittivity of 19 to 21 by axis, from our DFT code's perturbation theory with r²SCAN. That functional gives this crystal a direct gap of only 0.09 eV, so the permittivity is a rough one, from a coarse k-mesh that avoids the points of high symmetry.", "An electron that might trap itself beside it wasn't sought. Only the nearest neighbours are listed, so longer bonds may be left out.", "The remaining notes are on the crystal's structure and ground state.", "The ground state's two gaps alone don't show whether spin–orbit coupling has inverted the bands."], "caution": "The crystal's structure or ground state is in some doubt; see the notes after the results.", "structure": {"cell": {"a": 12.421, "b": 5.773, "c": 5.803, "beta": 117.37}, "sites": [["Hg", "4c", 0.1303, 0, 0.8684], ["Ge", "4c", 0.1263, 0.4854, 0.38], ["As", "2a", 0, 0.7164, 0], ["P", "2b", 0, 0.2701, 0.5], ["P", "4c", 0.2494, 0.2365, 0.282]], "relaxed_in": "r²SCAN", "starting_structure": "a calculated one from the Open Quantum Materials Database"}, "values": {"host_band_gap_eV": 0.49, "stable_charges": [0], "transition_levels": []}, "ground_state": {"method": "r²SCAN", "program": "our DFT code", "energy_above_hull_meV_per_atom": 22, "magnetic_order": "none"}, "notes_on_the_results": {"notes": ["VASP then ran HSE06 on one of the defect's structures and on the perfect cell, with the atoms held. Those are the states that were stable in r²SCAN or might become so, and the hybrid hasn't tested any other charge. The valence-band top is the perfect cell's highest level, moved by r²SCAN's step from its k-point to the true top, and the gap of 0.5 eV is HSE06's by our DFT code. Spin–orbit coupling is left out, and may narrow that gap by up to a few tenths of an eV.", "The defect is neutral at every Fermi level, with no level found in the gap. No positive state was found to be stable in the gap. No negative state was found to be stable in the gap.", "Counting from the valence-band top, the study from r²SCAN's energies, in the same gap, has no level in the gap.", "At a charge of 0, it has 2 Ge at 2.35 Å and 2 Hg at 2.57 Å, where As had 2 Ge at 2.43 Å and 2 Hg at 2.65 Å.", "The remaining notes are on the crystal's structure and ground state.", "In r²SCAN, a gap as narrow as this crystal's is often half the real one, or less."]}, "run_times": {"this_property": ["Our DFT code, r²SCAN single point (8 atoms, 48 k-points): 9 s on 4 vCPUs (Intel Xeon Platinum 8488C).", "Our DFT code, HSE06 single point (8 atoms, 75 k-points): 58 s on 16 vCPUs (AMD EPYC).", "Our DFT code, HSE06 single point with band energies (8 atoms, 75 k-points, bands at 5 k-points): 1.8 min on 16 vCPUs (AMD EPYC).", "Our DFT code, r²SCAN single point with band energies (8 atoms, 5×5×5 k-mesh, bands at 4 k-points): 12 s on 4 vCPUs (AMD EPYC).", "Our DFT code, r²SCAN DFPT permittivity and Born charges with their ground state (8 atoms, 50 k-points): 1.9 min on 16 vCPUs (AMD EPYC).", "Our DFT code, r²SCAN DFPT Γ-point phonons with their ground state (8 atoms, 50 k-points): 11 min on 16 vCPUs (AMD EPYC).", "pydefect, finite-size charge corrections, 16 runs: 2 to 3 s each on 4 vCPUs (AMD EPYC), summing to 39 s.", "Its runs, timed or not, include those on the perfect crystal, and the semilocal search for the defect's structures."]}}